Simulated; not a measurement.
{"formula": "FeSb3(PO4)6", "space_group": "R3", "property": "a calculation that gave no result", "of": {"calculation": "a switching path"}, "method": {"name": "a switching path, for the crystal as relaxed in r²SCAN+U (U = 2.5 eV on Fe)", "program": "The DFT code for the ground state"}, "notes": ["The remaining notes are on the crystal's structure and ground state.", "In our tests on oxides, the gap in r²SCAN with a U missed measured ones by 0.5 eV on average, and was about as often too wide as too narrow.", "r²SCAN+U can choose the wrong magnetic order, or give one to a crystal that really has none."], "caution": "Some of these results are doubtful; see the notes after them.", "structure": {"cell": {"a": 8.29, "c": 22.41}, "sites": [["Fe", "3a", 0, 0, -0.0006], ["Sb", "3a", 0, 0, 0.2087], ["Sb", "3a", 0, 0, 0.5079], ["Sb", "3a", 0, 0, 0.715], ["P", "9b", 0.0418, 0.6669, 0.2743], ["P", "9b", 0.0488, 0.3788, 0.7743], ["O", "9b", 0.0084, 0.2006, 0.0504], ["O", "9b", 0.0371, 0.8288, 0.9477], ["O", "9b", 0.0805, 0.8597, 0.5582], ["O", "9b", 0.0925, 0.8692, 0.2583], ["O", "9b", 0.1489, 0.6881, 0.3329], ["O", "9b", 0.1669, 0.4689, 0.4365], ["O", "9b", 0.193, 0.4421, 0.826], ["O", "9b", 0.1929, 0.4462, 0.1246]], "relaxed_in": "r²SCAN+U (U = 2.5 eV on Fe)", "starting_structure": "a calculated one from the Alexandria database"}, "ground_state": {"method": "r²SCAN+U", "program": "dft", "energy_above_hull_meV_per_atom": 0, "magnetic_order": "ferromagnetic", "kind_of_order_is_decided_in_this_method": false}, "notes_on_the_results": {"notes": ["Those differ slightly, which adds to the error of any difference between the runs, and can by itself fail a check.", "The polarisation would be the change from a reference, a non-polar structure halfway to the reversed crystal, and each near one that DFT was given couldn't be relaxed, or changed too far as it relaxed. The search went on to far references, which take a large shear, or a shift of over 1.2 Å for some atom or 0.56 Å as a root mean square. A far one, in space group R32, lies 206 meV per atom above the crystal. It gives no polarisation, since a point on the way to it couldn't be calculated. A far one, in space group R32, lies 758 meV per atom above the crystal. It gives no polarisation, since its moments aren't the crystal's. Of four far references that were found, DFT was given only the two that a learned potential, PET-OMat, chose after relaxing each itself. No value here is the potential's.", "The remaining notes are on the crystal's structure and ground state.", "The magnetic order is undecided, since the lowest states are too close to rank with confidence. The spins lie 8.3 Å or more apart and hardly couple, so they would be paramagnetic at all but the lowest temperatures."]}, "run_times": {"this_calculation": ["r²SCAN+U relaxation, 6 runs (34 atoms, spin-polarised): from 11 s (3×3×3 k-mesh, 2 steps) to 79 s (25 k-points, 20 steps) on 16 vCPUs, summing to 3.7 min.", "r²SCAN+U single point, 2 runs (34 atoms, spin-polarised): 31 s (245 k-points) and 31 s (98 k-points) on 16 vCPUs.", "The learned potential PET-OMat, screening of polarisation-switching paths (34 atoms, 4 paths): 35 s on 4 vCPUs (Intel Xeon).", "r²SCAN+U relaxation (34 atoms, 25 k-points, spin-polarised, 22 steps): 5.3 min on 16 vCPUs (AMD EPYC).", "r²SCAN+U single point with band energies, 4 runs (34 atoms, spin-polarised): from 22 s (98 k-points, bands at 13 k-points) to 79 s (80 k-points, bands at 63 k-points) on 16 vCPUs, summing to 3.1 min.", "r²SCAN+U single point with Berry-phase polarisation (34 atoms, 3×3×3 k-mesh, spin-polarised): 49 s on 4 vCPUs (Intel Xeon).", "r²SCAN+U single point with Berry-phase polarisation, 4 runs (34 atoms, 3×3×3 k-mesh, spin-polarised): 12 to 30 s each on 16 vCPUs, summing to 69 s.", "r²SCAN+U single point with Berry-phase polarisation (34 atoms, 3×3×3 k-mesh, spin-polarised): 72 s on 16 vCPUs (AMD EPYC).", "r²SCAN+U single point with Berry-phase polarisation, stopped by an error, 2 runs (34 atoms, 3×3×3 k-mesh, spin-polarised): 27 to 32 s each on 16 vCPUs (AMD EPYC).", "Together these used 4.5 vCPU-hours."]}}